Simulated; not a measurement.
{"formula": "AgMgVO4", "space_group": "Pnma", "property": "surface energy and band edges", "of": {"face": "(1 0 0)", "termination": "O, with V at 1.76 Å, Ag at 2.02 Å and 3 O at 2.36 Å beneath it as cut"}, "method": {"name": "r²SCAN on a slab, with HSE06 for the band edges that are marked so", "program": "dft", "known_error": "In our tests on ten faces, ionisation energies were on average 0.4 eV off in HSE06 and 0.8 in r²SCAN, and up to 1.1 and 1.7 too low (MgO), and seven faces' affinities 0.3 and 0.4 eV off on average, and up to 0.9 and 1.2; the surface energy is untested."}, "notes": ["The cut isn't flat, but goes round some atoms.", "The slab is bare and stoichiometric. A learned potential (PET-OMat) chose its cut and starting positions, from which r²SCAN relaxed it, with its middle held. A reconstruction may have been missed.", "The remaining notes are on the crystal's structure and ground state.", "r²SCAN puts Cu's and Ag's filled d levels too high, so such a compound's gap is typically 0.8 to 1.5 eV too narrow, and can close."], "values": {"surface_energy_J_per_m2": 1.05, "ionisation_energy_eV": 7.73, "electron_affinity_eV": 5.1, "ionisation_energy_hse06_eV": 8.53, "electron_affinity_hse06_eV": 4.72, "gap_at_face_eV": 2.64, "tensile_surface_stress_averaged_over_directions_N_per_m": 0.2, "outer_atoms_move_out_from_slab_middle_A": {"O": -0.15}}, "structure": {"cell": {"a": 9.408, "b": 6.705, "c": 5.315}, "sites": [["Ag", "4c", 0.1507, 0.25, 0.4973], ["Mg", "4a", 0, 0, 0], ["V", "4c", 0.3218, 0.25, 0.023], ["O", "4c", 0.1348, 0.25, 0.0584], ["O", "4c", 0.3841, 0.25, 0.7141], ["O", "8d", 0.1144, 0.5516, 0.6833]], "relaxed_in": "r²SCAN", "starting_structure": "a calculated one from the Materials Project", "slab": {"atoms": 84, "thickness_A": 28.2, "surface_cell": {"a": 5.32, "b": 6.7, "gamma": 90.0}}}, "ground_state": {"method": "r²SCAN", "program": "dft", "energy_above_hull_meV_per_atom": 11, "magnetic_order": "none"}, "notes_on_the_results": {"notes": ["The cut breaks 11.2 Ag–O (2.34 to 2.48 Å) and 11.2 Mg–O (2.12 Å) bonds per nm², besides 16.8 Ag–O (2.99 to 3.07 Å) contacts, for the two new faces together.", "Another cut of this face gives 0.9 J/m²."]}, "run_times": {"this_property": ["The learned potential PET-OMat, first guess at the structure, which DFT may not use (28 atoms): 11 s on 4 vCPUs (AMD EPYC).", "The learned potential PET-OMat, screening and relaxations of candidate slabs, 3 runs (at most 128 atoms): from 3.8 min (1 face) to 13 min (13 faces) on 16 vCPUs (Intel Xeon), summing to 21 min.", "r²SCAN relaxation in a fixed cell (56 atoms, 8 k-points, cell with vacuum, 7 steps): 2.3 min on 4 vCPUs (Intel Xeon 6975P-C).", "r²SCAN single point, 11 runs (cell with vacuum): from 15 s (56 atoms, 6 k-points) to 80 s (168 atoms, 6 k-points) on 16 vCPUs (AMD EPYC), summing to 6.6 min.", "r²SCAN single point, 5 runs: from 16 s (28 atoms, 36 k-points) to 35 s (56 atoms, 6 k-points, cell with vacuum) on 4 vCPUs (AMD EPYC), summing to 1.9 min.", "r²SCAN relaxation in a fixed cell, 7 runs (cell with vacuum): from 25 s (56 atoms, 12 k-points, 5 steps) to 2.2 min (168 atoms, 6 k-points, 6 steps) on 16 vCPUs (AMD EPYC), summing to 9.0 min.", "r²SCAN single point with band energies, 4 runs (cell with vacuum): from 89 s (84 atoms, 8 k-points, bands at 18 k-points) to 2.7 min (168 atoms, 6 k-points, bands at 14 k-points) on 16 vCPUs (AMD EPYC), summing to 8.0 min.", "r²SCAN single point with band energies, 2 runs (28 atoms, bands at 1 k-point): 10 s (24 k-points) and 13 s (32 k-points) on 4 vCPUs (AMD EPYC).", "HSE06 single point with band energies (28 atoms, 32 k-points, bands at 3 k-points): 47 s on 16 vCPUs (AMD EPYC).", "HSE06 single point, 4 runs (cell with vacuum): from 1.7 min (56 atoms, 6 k-points) to 3.5 min (112 atoms, 4 k-points) on 16 vCPUs (AMD EPYC), summing to 10 min.", "Together these used 15 vCPU-hours.", "These runs were for 4 cuts of its faces together."]}}